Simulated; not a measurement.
{"formula": "Bi16O25", "space_group": "I-42m", "property": "relaxed structure and formation energy", "method": {"name": "r²SCAN", "program": "dft", "known_error": "On oxides and halides in our tests, it missed measured formation enthalpies by 0.07 eV per atom and volumes by 1% on average. Its competing phases and elements may have used one too. Put on one zero, their energies agreed within 0.13 meV per atom in nine of ten, but about one magnetic run in fifty ended in another state."}, "notes": ["A learned potential took the relaxation's first steps, and DFT finished it. No distortion of lower symmetry was looked for, except any that an order of spins or orbitals brings, so the crystal may be unstable against one.", "The values with spin–orbit coupling rest on a further run, with no atom moved and the spins started along c. All the others leave it out. In our tests on four compounds of Pb, formation energies lay 0.12 eV per atom below measured enthalpies on average without the coupling, and 0.03 below with it.", "The hull is built from a list of measured and predicted phases of these elements, in the same method. Most of those were relaxed by a learned potential and then loosely by DFT, which in a few left the potential's cell as it was.", "Without spin–orbit coupling, which lowers free atoms of Tl, Pb, Bi and Po, the cohesive energy is too high.", "A label such as Bi1 counts that element's sites, in the structure's order.", "The formation energy is relative to rhombohedral Bi and O₂ molecules.", "Our list of phases has no other structure of this formula, so none was compared.", "The relaxed crystal is itself among the listed phases, one from the Materials Project.", "Where the moments lie on non-metals, the gap in r²SCAN can be far narrower than a hybrid functional's.", "r²SCAN can choose the wrong magnetic order, or give one to a crystal that really has none."], "caution": "Some of these results are doubtful; see the notes after them.", "values": {"formation_energy_eV_per_atom": -1.215, "energy_above_hull_meV_per_atom": 45, "cohesive_energy_eV_per_atom": 3.84, "band_gap_eV": 0.22, "density_g_per_cm3": 9.1, "volume_Å3_per_atom": 16.65, "magnetic_order": "ferromagnetic", "kind_of_order_is_decided_in_this_method": true, "net_moment_μB_per_formula_unit": 2.0, "formation_energy_with_spin_orbit_eV_per_atom": -1.043, "band_gap_with_spin_orbit_eV": 0.22, "dimensions_of_bonding": 3, "is_polar": false, "nearest_neighbours_Å": {"Bi–O": 2.08}, "neighbours": {"Bi1 and Bi3": "6 O (3 at 2.08 to 2.19 and 3 at 2.64 to 2.77 Å) [BiO₃ trigonal pyramid]", "Bi2": "7 O at 2.18 to 2.66 Å", "O1": "4 Bi at 2.42 Å", "O2 and O6": "4 Bi (2 at 2.17 to 2.19 and 2 at 2.66 to 2.74 Å, the nearest two 136 to 137° apart)", "O3": "4 Bi (2 at 2.17 and 2 at 2.77 Å, the nearest two 138° apart)", "O4 and O5": "4 Bi (2 at 2.08 to 2.19 and 2 at 2.64 to 2.73 Å, the nearest two 127 to 128° apart)"}, "shortest_distances_of_other_pairs_Å": {"Bi–Bi": 3.78}, "lowest_mixture_of_other_formulas": [{"formula": "Bi2O3", "space_group": "P2_1/c", "share_of_atoms": 0.732, "formation_energy_eV_per_atom": -1.284, "structure_is_from": "the Materials Project"}, {"formula": "Bi4O7", "space_group": "P-1", "share_of_atoms": 0.268, "formation_energy_eV_per_atom": -1.197, "structure_is_from": "the Materials Project"}], "energy_above_that_mixture_meV_per_atom": 45}, "structure": {"cell": {"a": 11.036, "c": 11.213}, "sites": [["Bi", "8i", 0.124, 0.124, 0.3741], ["Bi", "8i", 0.1313, 0.1313, 0.8849], ["Bi", "16j", 0.1287, 0.371, 0.6296], ["O", "2a", 0, 0, 0], ["O", "8f", 0.2968, 0, 0], ["O", "8g", 0.3009, 0, 0.5], ["O", "8i", 0.2444, 0.2444, 0.2941], ["O", "8i", 0.2465, 0.2465, 0.5483], ["O", "16j", 0.0017, 0.1992, 0.7547]], "relaxed_in": "r²SCAN", "before_relaxation": {"source": "a calculated one from the Materials Project", "space_group": "I-42m", "cell": {"a": 11.132, "c": 11.239}, "sites": [["Bi", "8i", 0.1258, 0.1258, 0.3792], ["Bi", "8i", 0.1305, 0.1305, 0.8864], ["Bi", "16j", 0.13, 0.3699, 0.6331], ["O", "2a", 0, 0, 0], ["O", "8f", 0.292, 0, 0], ["O", "8g", 0.298, 0, 0.5], ["O", "8i", 0.2444, 0.2444, 0.2894], ["O", "8i", 0.2474, 0.2474, 0.5436], ["O", "16j", 0.0028, 0.2032, 0.751]]}}, "notes_on_the_results": {"notes": ["Through their 6 O, Bi1 and Bi3 each share edges with 7 Bi, and corners with 4 Bi (Bi–O–Bi 90 to 138°). Through its 7 O, Bi2 shares edges with 9 Bi, and corners with 3 Bi.", "Whether the band gap is direct is left open, since the calculated cell is nearly 2 copies of a smaller one, whose bands it folds together.", "Spin–orbit coupling changes the gap by at most a third, and on average narrows the direct gaps by under a third of the least one, so the bands are taken not to be inverted by it. Its band edges weren't searched for again with spin–orbit coupling, so its gap with that may be too wide."]}, "run_times": {"relaxation_and_ground_state": ["The learned potential PET-MAD, first guess at the structure, which DFT may not use (41 atoms): 22 s on 4 vCPUs (AMD EPYC).", "r²SCAN single point, 2 runs (41 atoms): 27 s (3×3×3 k-mesh, light settings) and 60 s (16 k-points, spin-polarised) on 4 vCPUs (AMD EPYC).", "r²SCAN single point, 4 runs (spin-polarised, light settings): from 20 s (41 atoms, 3×3×3 k-mesh) to 45 s (82 atoms, 16 k-points) on 16 vCPUs (AMD EPYC), summing to 2.0 min.", "r²SCAN relaxation, 3 runs (spin-polarised): from 42 s (41 atoms, 4×4×4 k-mesh, 2 steps) to 2.5 min (82 atoms, 32 k-points, 4 steps) on 16 vCPUs (AMD EPYC), summing to 4.4 min.", "r²SCAN single point with band energies, 3 runs (41 atoms, spin-polarised): from 44 s (3×3×3 k-mesh, bands at 12 k-points) to 84 s (4×4×4 k-mesh, bands at 37 k-points) on 16 vCPUs (AMD EPYC), summing to 3.1 min.", "r²SCAN+SOC single point with band energies (41 atoms, 3×3×3 k-mesh, bands at 12 k-points): 12 min on 16 vCPUs (AMD EPYC).", "Together these used 5.8 vCPU-hours."]}}